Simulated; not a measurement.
{"formula": "C6H8O6", "space_group": "P2_1", "property": "refractive index and optical absorption", "method": {"name": "r²SCAN+rVV10 by independent particles, moved to HSE06's gap, without excitons, local fields, phonons or spin–orbit coupling", "program": "dft", "known_error": "In our tests on three crystals of molecules or rare-gas atoms the refractive index was 6 to 9% too high, partly because their relaxed cells are denser than the measured ones."}, "notes": ["The onsets rest on HSE06's gap, which is too narrow in such crystals, and leave out excitons, which lower a real edge and so take back much of that error, or reverse it. In our two tests, that gap lay 0.3 and 0.4 eV above the measured edge of absorption.", "Coordinates of k are in the reciprocal axes of the conventional cell.", "The remaining notes are on the crystal's structure and ground state.", "In a crystal of molecules, the gap in r²SCAN+rVV10 was typically 35 to 45% narrower than by G₀W₀ in our tests."], "structure": {"cell": {"a": 6.442, "b": 7.304, "c": 6.661, "beta": 93.46}, "sites": [["C", "2a", 0.0859, 0, 0.2866], ["C", "2a", 0.1731, 0.9435, 0.4955], ["C", "2a", 0.2675, 0.5829, 0.2202], ["C", "2a", 0.3502, 0.816, 0.444], ["C", "2a", 0.3943, 0.7155, 0.1012], ["C", "2a", 0.4143, 0.8844, 0.2384], ["H", "2a", 0.0046, 0.1306, 0.2783], ["H", "2a", 0.0554, 0.8738, 0.5789], ["H", "2a", 0.1097, 0.3941, 0.9194], ["H", "2a", 0.1582, 0.1749, 0.6485], ["H", "2a", 0.2195, 0.8582, 0.9188], ["H", "2a", 0.4327, 0.4478, 0.7572], ["H", "2a", 0.4741, 0.8085, 0.5616], ["H", "2a", 0.4536, 0.1519, 0.9125], ["O", "2a", 0.042, 0.3564, 0.789], ["O", "2a", 0.1777, 0.4455, 0.1599], ["O", "2a", 0.2643, 0.0203, 0.1729], ["O", "2a", 0.2642, 0.0913, 0.6035], ["O", "2a", 0.2673, 0.632, 0.4128], ["O", "2a", 0.3065, 0.7504, 0.9074]], "relaxed_in": "r²SCAN+rVV10", "starting_structure": "a measured one from the Crystallography Open Database"}, "values": {"refractive_index_at_long_wavelengths": 1.61, "electronic_permittivity": 2.6, "refractive_index_at_589_nm": 1.63, "refractive_index_at_589_nm_by_polarisation": {"at 16° from a": 1.59, "at 19° from c": 1.64, "along b": 1.65}, "birefringence_at_long_wavelengths": 0.05, "birefringence_at_589_nm": 0.052, "abbe_number": 74, "onset_of_direct_absorption_at_1_per_μm_eV": 6.39, "onset_above_band_gap_eV": 0.2, "onset_of_direct_absorption_at_10_per_μm_eV": 7.46, "direct_absorption_at_589_nm_per_μm": 0, "efficiency_of_an_ideal_solar_cell_0.5_μm_thick_by_direct_absorption_percent": 0.0}, "ground_state": {"method": "r²SCAN+rVV10", "program": "dft", "energy_above_hull_meV_per_atom": 219, "magnetic_order": "none"}, "notes_on_the_results": {"notes": ["Every transition is moved up by 1.34 eV, which makes the least direct gap 6.24 eV, as in HSE06. The band gap in HSE06 is 6.19 eV, and without phonons nothing is absorbed between the two.", "The transition across r²SCAN+rVV10's least direct gap, at a point near k = (0.45, 0, −0.17), is weak: its Kane energy 2|p|²/m is 0.02 eV, as a mean over polarisations. No transition at that point up to 3.0 eV higher has a mean Kane energy of 1 eV.", "Some polarisation reaches 1 per μm at 6.27 eV, and at 6.43 eV all of them do, a spread of 0.17 eV. The first polarisation lies at 22° from c and the last at 27° from a, 82° apart. In between, the strongest absorption falls back to 1.5 per μm, at 6.36 eV.", "Up to 13 eV, the mean ε₂, smoothed by 0.1 eV, has peaks of 0.90 at 8.1 eV, 0.92 at 8.5 eV and 2.4 at 11.5 eV."]}, "run_times": {"this_property": ["HSE06 single point with band energies (40 atoms, 3×3×3 k-mesh, bands at 9 k-points): 18 s on 16 vCPUs (AMD EPYC).", "r²SCAN+rVV10 single point with independent-particle optics (40 atoms, 60 k-points, 153 bands, k·p interpolation between the k-points): 20 s on 16 vCPUs (AMD EPYC).", "r²SCAN+rVV10 single point with independent-particle optics (40 atoms, 60 k-points, 1 k-point for the optics, 60 empty bands): 14 s on 16 vCPUs (AMD EPYC).", "Together these used 14 vCPU-minutes."]}}